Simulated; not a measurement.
{"material": "amorphous SiO₂/largely crystalline HfO₂ with an oxide layer of 50% C and 50% Dy", "family": "dipole layers between amorphous silica and largely crystalline hafnia", "design": {"dopant": "Dy", "codopant": "C", "share": 50}, "added_cations_1e14_per_cm2": {"C": 3.63, "Dy": 3.63}, "method": "Learned potentials made this structure. NEP89 quenched the two films, and PET-MAD relaxed them, and then, with every mass set to 25 u, melted the middle of the stack at 5000 K, held it at 3200 K for 4.5 ps, cooled it to 1400 K in 9 ps and then to 100 K, and relaxed it. r²SCAN in our DFT code at 500 eV (PAW, Γ point, dipole correction) then relaxed it for up to 12 steps, towards 0.12 eV/Å. Atoms tagged 0 stayed where the potentials put them, and those tagged 2 moved as one body. The undoped stacks' and crystalline oxides' values were calculated beforehand in our DFT code, with the same PAW files. A threshold shift is the vacuum step of a blank, which is the same stack with a layer of HfO₂, less this stack's. The learned potential is poor for open 4f shells, so it melted Y in place of Dy, and only the DFT relaxation tells the two apart. There Dy is trivalent, with its 4f electrons held in the core, so their levels are left out of the gap. In trials with C alone, no chain of bonds joined the silica to the hafnia in 12 of 16 cells. The shift of such a cell is that of two separate faces with the oxide between them, and not of a bonded gate stack. About half of the carbon was free CO₂.", "check_against_measurements": "This method missed its check: for six elements, differences between mean shifts were 0.32 V off, where 0.25 was allowed and predicting no change gives 0.44. That supports a large change's direction, and not its size. The other quantities are unchecked. No measured shift was compared for C. Measured with Dy alone, in other stacks: about −0.25 V from a 1 nm cap, of which an unknown share reached the interface (Van Elshocht et al., Journal of Vacuum Science and Technology B 27, 209, 2009).", "limits": "There is no silicon channel, gate metal or fixed charge, and the layer was put at the interface by hand. The potentials have no explicit long-range electrostatics. PET-MAD's energies favour large dipoles more than r²SCAN's do, so it probably exaggerates differences between layers. The slab's free faces can set its gap. The melt's height is fixed by an assumed volume for each oxide, which the added thickness mostly repeats.", "note": "This is one small glass. Its step scatters from glass to glass by 0.6 to 1.2 V, depending on the layer, so only the mean of many is a prediction. A state's shares are as our DFT code divides it among the atoms, and another division would give other shares.", "caution": "Some of these results are doubtful; see the notes after them.", "zero_of_the_shifts": "The blank only adds HfO₂ to HfO₂, which should shift nothing, yet its vacuum step lies 0.26 ± 0.05 V from that of the stack with no layer, for an unknown cause. So the zero of these shifts is unsure by about that much, and those from the blank were mostly more negative than the measured ones.", "threshold_shift_of_all_cells_V": {"mean": -0.302, "standard_error": 0.087, "cells": 124, "mean_from_the_stack_with_no_layer": -0.033}, "r2SCAN": {"vacuum_step_hafnia_less_silica_eV": -1.039, "slab_gap_eV": 4.089, "highest_filled_state_shares": {"O": 0.94, "Si": 0.0, "Hf": 0.05, "C": 0.01, "Dy": 0.01}, "lowest_empty_state_shares": {"O": 0.4, "Si": 0.0, "Hf": 0.6, "C": 0.0, "Dy": 0.0}, "threshold_shift_V": -0.823, "largest_force_left_eV_per_angstrom": 0.749, "dopants": {"C": {"effective_coordination_number": 2.71, "oxygen_bond_angstrom": 1.252, "share_of_its_oxygens_on_Si": 0.09, "share_of_its_oxygens_on_Hf": 0.09}, "Dy": {"effective_coordination_number": 5.52, "oxygen_bond_angstrom": 2.277, "share_of_its_oxygens_on_Si": 0.05, "share_of_its_oxygens_on_Hf": 0.53}}, "Si_O_Si_bridges": 47, "oxygens_on_one_Si": 2, "O_O_bonds": 0}, "structure_from_the_learned_potentials": {"cell_angstrom": [10.5, 10.5, 30.0], "elements": "O O O O Si O Si O O O O O Si O O Si Si Si O Si Si O O O Si O Si O O Si O O O Si O O O O O Si Si O O Si O O O O O Si Si O O O O O O Si Si O Si O O O Si Si O O Si O O Si O Hf Hf O O O O O O O O O O O O Hf O O Hf Hf O O O Hf Hf O O Hf O Hf Hf O Hf Hf Hf Hf O O Hf O Hf O O O O O O O O O O Hf O O O O Hf Hf Hf Hf O O O O Hf O Hf O O Hf O O C O O O O O Dy O Dy O C Dy O Dy O O O C C O O O", "tags": "0100111100100001010001101111000100100000111011001000101111110001101011012121122222111221122212221112111211211122221211112111212221121222222121111111111111111111111111", "positions_angstrom": [[7.958, 3.794, 7.767], [6.07, 8.501, 10.193], [5.118, 6.359, 5.467], [9.864, 5.05, 6.216], [2.883, 9.741, 9.645], [0.822, 2.814, 9.939], [3.456, 4.568, 11.103], [6.315, 10.081, 12.25], [9.252, 0.925, 7.919], [0.346, 1.408, 5.786], [4.876, 4.092, 11.719], [6.62, 9.999, 7.781], [1.799, 3.466, 8.73], [5.679, 4.941, 7.556], [5.818, 0.955, 5.608], [0.224, 7.684, 12.192], [1.825, 1.175, 6.463], [5.984, 8.53, 11.83], [1.164, 7.209, 6.674], [4.845, 2.131, 6.159], [5.746, 4.946, 5.923], [6.502, 3.656, 9.819], [6.762, 2.238, 11.986], [1.703, 10.051, 6.469], [0.912, 1.318, 10.598], [4.587, 7.977, 12.491], [8.093, 6.354, 11.881], [7.426, 4.865, 12.035], [5.318, 7.782, 7.797], [0.31, 5.913, 7.248], [3.46, 8.271, 6.122], [3.11, 4.695, 14.241], [8.858, 8.914, 8.948], [5.643, 9.071, 8.73], [2.853, 8.842, 10.954], [2.117, 8.838, 8.547], [7.311, 4.863, 5.458], [4.976, 3.59, 5.407], [1.847, 2.175, 7.751], [2.095, 8.552, 6.949], [9.405, 7.495, 9.517], [10.395, 9.13, 12.834], [7.722, 0.525, 10.175], [9.296, 1.217, 6.289], [9.553, 6.588, 12.605], [3.109, 3.922, 9.632], [4.357, 10.012, 9.048], [9.771, 6.56, 8.273], [8.27, 6.644, 10.299], [6.4, 3.652, 8.24], [5.002, 7.804, 6.197], [8.697, 2.614, 5.713], [0.128, 7.748, 10.557], [8.28, 0.032, 5.74], [10.286, 0.271, 10.105], [8.689, 0.615, 12.675], [3.448, 6.181, 10.958], [8.965, 0.024, 9.232], [7.376, 0.745, 11.76], [0.281, 8.055, 17.126], [6.719, 10.214, 6.144], [3.318, 1.574, 5.885], [5.481, 2.404, 7.669], [0.753, 1.171, 12.223], [10.216, 0.238, 13.11], [8.514, 4.124, 6.271], [2.313, 0.683, 10.07], [6.064, 8.851, 5.519], [6.422, 3.72, 11.416], [7.095, 7.511, 12.444], [1.253, 4.799, 7.98], [3.155, 7.53, 11.815], [6.315, 2.449, 22.77], [8.778, 9.45, 20.566], [7.78, 2.446, 24.162], [10.134, 7.697, 20.871], [9.941, 9.55, 18.976], [1.062, 5.949, 22.773], [1.062, 9.453, 22.769], [1.065, 2.452, 22.779], [9.038, 9.462, 22.572], [3.826, 7.703, 24.528], [4.956, 4.261, 20.976], [2.186, 6.052, 18.644], [7.598, 5.14, 15.227], [6.632, 4.194, 24.592], [3.789, 9.463, 22.573], [0.836, 0.564, 19.195], [10.144, 5.909, 18.93], [3.824, 4.201, 24.539], [5.202, 7.697, 23.063], [7.785, 5.946, 24.161], [2.472, 0.953, 20.296], [1.387, 7.702, 24.581], [9.04, 2.45, 22.58], [5.196, 0.699, 23.061], [6.145, 7.404, 18.873], [3.47, 1.745, 15.805], [7.503, 10.449, 17.472], [10.446, 0.702, 23.064], [4.929, 0.659, 20.94], [6.413, 0.913, 18.807], [3.653, 9.422, 20.335], [6.638, 7.697, 24.587], [8.82, 5.958, 20.432], [6.273, 4.158, 19.388], [7.785, 9.45, 24.158], [3.756, 2.426, 20.553], [7.678, 0.635, 20.386], [10.451, 2.49, 19.098], [2.534, 5.949, 24.158], [6.312, 9.448, 22.773], [2.533, 2.45, 24.167], [9.072, 4.201, 24.535], [10.175, 0.702, 20.962], [1.381, 0.699, 24.591], [3.41, 9.102, 15.37], [4.843, 5.723, 18.778], [2.434, 7.668, 20.616], [7.399, 5.772, 18.901], [9.072, 0.698, 24.537], [4.924, 7.646, 20.738], [2.481, 4.059, 20.254], [0.882, 7.71, 18.941], [6.629, 0.699, 24.587], [2.122, 9.429, 18.938], [3.823, 0.702, 24.535], [1.384, 4.203, 24.593], [10.45, 7.702, 23.06], [8.909, 2.509, 20.445], [3.503, 5.997, 20.371], [10.448, 4.198, 23.067], [2.429, 7.063, 15.454], [9.039, 5.952, 22.576], [9.077, 7.703, 24.529], [3.792, 5.947, 22.575], [2.534, 9.454, 24.157], [3.79, 2.454, 22.581], [5.197, 4.195, 23.067], [5.394, 1.314, 16.786], [6.313, 5.945, 22.776], [0.911, 4.323, 18.993], [5.138, 9.548, 18.81], [4.709, 3.443, 16.57], [6.512, 5.52, 15.272], [5.017, 2.509, 19.044], [2.32, 4.096, 12.199], [1.633, 3.798, 17.177], [7.573, 2.654, 18.831], [10.18, 4.255, 20.907], [5.342, 9.462, 16.547], [6.642, 7.888, 17.083], [3.268, 5.329, 16.641], [7.674, 4.185, 20.846], [4.515, 2.204, 16.394], [1.33, 2.066, 15.718], [3.904, 7.659, 16.977], [9.616, 9.748, 16.682], [7.621, 7.871, 20.222], [0.593, 0.729, 17.237], [1.254, 3.484, 14.025], [2.246, 4.114, 13.56], [3.184, 7.963, 15.899], [10.4, 0.502, 14.689], [1.748, 7.258, 12.605], [5.414, 5.903, 15.307]]}, "structure_after_r2SCAN": {"cell_angstrom": [10.5, 10.5, 30.0], "elements": "O O O O Si O Si O O O O O Si O O Si Si Si O Si Si O O O Si O Si O O Si O O O Si O O O O O Si Si O O Si O O O O O Si Si O O O O O O Si Si O Si O O O Si Si O O Si O O Si O Hf Hf O O O O O O O O O O O O Hf O O Hf Hf O O O Hf Hf O O Hf O Hf Hf O Hf Hf Hf Hf O O Hf O Hf O O O O O O O O O O Hf O O O O Hf Hf Hf Hf O O O O Hf O Hf O O Hf O O C O O O O O Dy O Dy O C Dy O Dy O O O C C O O O", "tags": "0100111100100001010001101111000100100000111011001000101111110001101011012121122222111221122212221112111211211122221211112111212221121222222121111111111111111111111111", "positions_angstrom": [[7.958, 3.794, 7.767], [6.12, 8.516, 10.172], [5.118, 6.359, 5.467], [9.864, 5.05, 6.216], [2.882, 9.748, 9.637], [0.805, 2.824, 9.911], [3.452, 4.599, 11.05], [6.349, 10.089, 12.234], [9.252, 0.925, 7.919], [0.346, 1.408, 5.786], [4.85, 4.109, 11.695], [6.62, 9.999, 7.781], [1.799, 3.466, 8.73], [5.679, 4.941, 7.556], [5.818, 0.955, 5.608], [0.224, 7.682, 12.159], [1.825, 1.175, 6.463], [6.015, 8.539, 11.802], [1.164, 7.209, 6.674], [4.845, 2.131, 6.159], [5.746, 4.946, 5.923], [6.5, 3.668, 9.818], [6.75, 2.25, 11.98], [1.703, 10.051, 6.469], [0.927, 1.322, 10.537], [4.619, 7.948, 12.387], [8.097, 6.358, 11.876], [7.398, 4.884, 12.044], [5.318, 7.782, 7.797], [0.31, 5.913, 7.248], [3.46, 8.271, 6.122], [3.055, 4.218, 14.204], [8.858, 8.914, 8.948], [5.643, 9.071, 8.73], [2.828, 8.882, 10.965], [2.117, 8.838, 8.547], [7.311, 4.863, 5.458], [4.976, 3.59, 5.407], [1.847, 2.175, 7.751], [2.095, 8.552, 6.949], [9.393, 7.491, 9.511], [10.388, 9.142, 12.773], [7.734, 0.548, 10.161], [9.296, 1.217, 6.289], [9.56, 6.587, 12.588], [3.125, 3.915, 9.594], [4.357, 10.012, 9.048], [9.771, 6.56, 8.273], [8.263, 6.637, 10.292], [6.4, 3.652, 8.24], [5.002, 7.804, 6.197], [8.697, 2.614, 5.713], [0.126, 7.739, 10.53], [8.28, 0.032, 5.74], [10.305, 0.259, 10.076], [8.73, 0.66, 12.63], [3.432, 6.208, 10.886], [8.967, 0.021, 9.226], [7.392, 0.769, 11.746], [0.77, 8.12, 16.763], [6.719, 10.214, 6.144], [3.318, 1.574, 5.885], [5.481, 2.404, 7.669], [0.821, 1.173, 12.151], [10.264, 0.263, 13.024], [8.514, 4.124, 6.271], [2.328, 0.709, 10.0], [6.064, 8.851, 5.519], [6.403, 3.735, 11.416], [7.135, 7.545, 12.441], [1.253, 4.799, 7.98], [3.154, 7.542, 11.784], [6.75, 2.532, 22.425], [9.226, 9.527, 20.224], [8.215, 2.529, 23.818], [10.566, 7.784, 20.544], [10.406, 9.602, 18.64], [1.497, 6.032, 22.428], [1.497, 9.536, 22.425], [1.5, 2.535, 22.434], [9.473, 9.545, 22.227], [4.261, 7.786, 24.184], [5.404, 4.346, 20.63], [2.614, 6.1, 18.32], [8.036, 5.323, 15.236], [7.067, 4.277, 24.247], [4.224, 9.546, 22.228], [1.279, 0.638, 18.869], [10.565, 6.004, 18.597], [4.259, 4.284, 24.194], [5.637, 7.78, 22.718], [8.22, 6.029, 23.816], [2.928, 1.035, 19.948], [1.822, 7.785, 24.237], [9.475, 2.533, 22.235], [5.631, 0.782, 22.717], [6.571, 7.475, 18.524], [3.78, 1.644, 15.708], [7.915, 10.463, 17.213], [10.881, 0.785, 22.72], [5.391, 0.745, 20.578], [6.83, 0.982, 18.5], [4.082, 9.502, 19.995], [7.072, 7.78, 24.243], [9.249, 6.06, 20.09], [6.72, 4.239, 19.046], [8.22, 9.534, 23.814], [4.198, 2.511, 20.208], [8.126, 0.713, 20.051], [10.877, 2.568, 18.796], [2.969, 6.032, 23.814], [6.747, 9.531, 22.428], [2.968, 2.533, 23.822], [9.507, 4.284, 24.191], [10.618, 0.765, 20.622], [1.816, 0.782, 24.246], [3.94, 9.057, 14.909], [5.267, 5.787, 18.416], [2.886, 7.744, 20.269], [7.83, 5.858, 18.561], [9.506, 0.781, 24.192], [5.371, 7.713, 20.389], [2.921, 4.13, 19.937], [1.33, 7.791, 18.575], [7.064, 0.782, 24.243], [2.565, 9.511, 18.604], [4.258, 0.785, 24.19], [1.819, 4.286, 24.249], [10.884, 7.785, 22.715], [9.331, 2.576, 20.105], [3.945, 6.067, 20.033], [10.883, 4.282, 22.723], [3.119, 6.942, 14.894], [9.474, 6.035, 22.231], [9.512, 7.786, 24.184], [4.227, 6.03, 22.231], [2.968, 9.537, 23.812], [4.224, 2.537, 22.236], [5.632, 4.278, 22.722], [5.829, 1.358, 16.461], [6.748, 6.028, 22.432], [1.318, 4.412, 18.719], [5.538, 9.599, 18.469], [5.026, 3.437, 16.22], [6.925, 5.592, 15.163], [5.445, 2.601, 18.691], [2.24, 4.184, 12.08], [2.007, 3.852, 16.91], [8.0, 2.718, 18.493], [10.618, 4.353, 20.573], [5.7, 9.537, 16.226], [6.996, 7.942, 16.711], [3.651, 5.321, 16.366], [8.119, 4.266, 20.496], [4.862, 2.188, 16.129], [1.675, 2.219, 15.465], [4.233, 7.713, 16.636], [10.003, 9.807, 16.4], [8.065, 7.965, 19.851], [1.004, 0.818, 16.934], [0.967, 3.575, 13.775], [2.089, 4.021, 13.41], [3.716, 7.92, 15.444], [10.558, 0.565, 14.564], [1.742, 7.254, 12.561], [5.792, 5.829, 15.04]]}, "notes_on_the_results": {"known_limit": "Where our DFT code holds a lanthanide's 4f shell in the core, it uses pslibrary's PAW files with an added f projector. That projector was set by agreement with VASP, so a repeat in VASP isn't wholly independent. "}, "run_times": ["melt and quench of 2 cells with the learned potential PET-MAD, 64 runs (166 atoms): 3,417 to 6,874 s each on 4 vCPUs (AMD EPYC, Intel Xeon).", "r²SCAN relaxation in our DFT code, 124 runs (166 atoms): 164 to 922 s each on 16 vCPUs (AMD EPYC, Intel Xeon).", "HSE06 single point in our DFT code, 4 runs (166 atoms): 474 to 797 s each on 16 vCPUs (AMD EPYC, Intel Xeon)."]}